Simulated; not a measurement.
{"formula": "SrBi2Nb2O9", "space_group": "Cmc2_1", "property": "relaxed structure and ground state", "method": {"name": "r²SCAN+rVV10", "program": "dft", "spin_orbit_shift_from": {"band gap": "r²SCAN+rVV10+SOC", "formation energy": "r²SCAN+rVV10+SOC"}, "in_general": "The crystal is relaxed with density functional theory in a plane-wave PAW code, using r²SCAN+rVV10, with spin. That is r²SCAN, a meta-GGA functional, with the nonlocal rVV10 term for dispersion forces. DFT starts from a learned potential's guess (PET-MAD or PET-OMat) where that lies near the starting structure, and from the starting structure too where the guess goes far. A few collinear magnetic orders are tried wherever a moment survives, and the relaxation keeps the starting symmetry unless such an order lowers it. All this is at 0 K, for perfectly ordered crystals, without zero-point energy, spin–orbit coupling or a Hubbard U."}, "structure": {"cell": {"a": 24.743, "b": 5.546, "c": 5.546}, "sites": [["Sr", "4a", 0, 0.2489, 0], ["Bi", "8b", 0.1996, 0.2215, 0.0609], ["Nb", "8b", 0.0846, 0.251, 0.4942], ["O", "4a", 0, 0.2971, 0.4649], ["O", "8b", 0.0685, 0.0219, 0.7416], ["O", "8b", 0.0858, 0.4689, 0.1928], ["O", "8b", 0.1585, 0.1857, 0.4629], ["O", "8b", 0.2492, 0.4847, 0.2744]], "relaxed_in": "r²SCAN+rVV10", "starting_structure": "a calculated one from the Materials Project", "before_relaxation": {"space_group": "Cmc2_1", "cell": {"a": 25.405, "b": 5.648, "c": 5.688}, "sites": [["Sr", "4a", 0, 0.2484, 0], ["Bi", "8b", 0.2003, 0.2138, 0.0822], ["Nb", "8b", 0.0827, 0.2513, 0.4919], ["O", "4a", 0, 0.3065, 0.4506], ["O", "8b", 0.0653, 0.0242, 0.7326], ["O", "8b", 0.0863, 0.471, 0.1856], ["O", "8b", 0.1551, 0.1689, 0.4544], ["O", "8b", 0.2493, 0.4784, 0.291]]}}, "values": {"volume_Å3_per_atom": 13.59, "density_g_per_cm3": 7.29, "formation_energy_eV_per_atom": -2.554, "cohesive_energy_eV_per_atom": 5.86, "band_gap_eV": 2.76, "least_direct_gap_eV": 2.76, "formation_energy_with_spin_orbit_eV_per_atom": -2.488, "band_gap_with_spin_orbit_eV": 2.79, "magnetic_order": "none"}, "notes_on_the_results": {"notes": ["Relaxed SrBi₂Nb₂O₉: space group Cmc2_1, 28 atoms in the primitive cell, 13.59 Å³ per atom, 7.29 g/cm³", "Neighbours: Sr has 12 O at 2.53 to 3.14 Å [distorted SrO₁₂ cuboctahedron]. Bi has 6 O at 2.18 to 2.59 Å. Nb has 6 O at 1.87 to 2.12 Å [NbO₆ octahedron, uneven bonds, angles 81 to 101°]. O1 has 2 Nb at 2.12 Å (164° apart) and 4 Sr (2 at 2.53 to 2.59 and 2 at 2.98 to 3.03 Å). O2 has 2 Nb at 1.91 and 2.10 Å (157° apart) and 2 Sr at 2.55 and 2.63 Å. O3 has 2 Nb at 1.90 and 2.06 Å (161° apart) and 2 Sr at 2.67 and 3.14 Å. O4 has 1 Nb at 1.87 Å and 2 Bi at 2.46 and 2.54 Å. O5 has 4 Bi at 2.18 to 2.59 Å. The shortest Sr–Nb distance is 3.45 Å, Bi–Bi 3.70 Å, Bi–Nb 3.73 Å, Sr–Sr 3.91 Å and Nb–Nb 3.91 Å.", "Formation energy: −2.554 eV per atom, from fcc Sr (space group Fm-3m, ferromagnetic in r²SCAN+rVV10, unlike the real metal; the moments lower it by about 8 meV per atom), rhombohedral Bi (space group R-3m), bcc Nb (space group Im-3m) and O₂ molecules.", "Magnetism: no moments survive from a start with parallel spins.", "Band gap (r²SCAN+rVV10): 2.76 eV, direct, at the zone-boundary point k = (1, 0, 0). The conduction bands are as low at Γ, to within 0.01 eV. Here k is in the reciprocal axes of the conventional cell.", "Band gap in r²SCAN+rVV10, with spin–orbit coupling: 2.79 eV, against 2.76 eV without it. With it the least direct gap is 2.80 eV.", "In r²SCAN+rVV10 the coupling raises the formation energy by 0.066 eV per atom, to −2.488."]}, "run_times": {"this_calculation": ["The learned potential PET-MAD, first guess at the structure, which DFT may not use (28 atoms): 14 s on 4 vCPUs (AMD EPYC).", "r²SCAN+rVV10 single point, 2 runs (28 atoms): 12 s (100 k-points) and 35 s (36 k-points, spin-polarised) on 16 vCPUs.", "r²SCAN+rVV10 single point (28 atoms, 20 k-points): 13 s on 4 vCPUs (AMD EPYC).", "r²SCAN+rVV10 relaxation (28 atoms, 36 k-points, 8 steps): 21 s on 16 vCPUs (Intel Xeon).", "r²SCAN+rVV10 single point with band energies, 2 runs (28 atoms, 36 k-points): 16 s (bands at 43 k-points) and 61 s (bands at 10 k-points) on 16 vCPUs.", "r²SCAN+rVV10+SOC single point with band energies (28 atoms, 20 k-points, bands at 10 k-points): 44 s on 16 vCPUs (Intel Xeon).", "Together these used 52 vCPU-minutes."]}}